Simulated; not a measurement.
{"formula": "La2Cu2O2TeS", "space_group": "P4mm", "property": "elastic stiffness", "method": {"name": "r²SCAN, from the stresses under strains of about 1% with the atoms relaxed, at 0 K", "program": "dft", "known_error": "In our tests of r²SCAN on semiconductors and insulators without moments, the bulk modulus was typically 6% from the measured one (167 crystals), and the shear modulus 4%, mostly too high (57)."}, "notes": ["The constants are the independent ones, in Voigt's notation, with x along a and y in the plane of a and b.", "The first three moduli are a polycrystal's, as Hill's means of Reuss's and Voigt's bounds, and they give the sound speeds and the Debye temperature. The hydrostatic bulk modulus is a single crystal's, in the limit of zero pressure. The minimum conductivity is Cahill's estimate of what vibrations alone would carry in the same solid fully disordered, at high temperature, and isn't the crystal's.", "An elastically stable crystal can still have unstable vibrations.", "The values leave out spin–orbit coupling.", "The remaining notes are on the crystal's structure and ground state.", "r²SCAN puts Cu's and Ag's filled d levels too high, so such a compound's gap is typically 0.6 to 1.1 eV too narrow, and can close.", "With spin–orbit coupling a gap in r²SCAN is usually too narrow, so it needn't be nearer the real one than the gap without."], "structure": {"cell": {"a": 4.075, "c": 9.011}, "sites": [["La", "1a", 0, 0, 0], ["La", "1b", 0.5, 0.5, 0.2725], ["Cu", "2c", 0.5, 0, 0.6798], ["O", "2c", 0.5, 0, 0.1371], ["Te", "1a", 0, 0, 0.488], ["S", "1b", 0.5, 0.5, 0.8194]], "relaxed_in": "r²SCAN", "starting_structure": "a calculated one from the Open Quantum Materials Database"}, "values": {"bulk_modulus_GPa": 80.7, "shear_modulus_GPa": 34.4, "young_modulus_GPa": 90.3, "poisson_ratio": 0.31, "elastically_stable": true, "elastic_constants_GPa": {"C11": 167, "C12": 42.9, "C13": 55.4, "C33": 100, "C44": 24.6, "C66": 40.2}, "density_g_per_cm3": 6.62, "hydrostatic_bulk_modulus_GPa": 79.0, "bulk_modulus_bounds_GPa": [79.0, 82.4], "shear_modulus_bounds_GPa": [32.2, 36.6], "universal_anisotropy_index": 0.72, "bulk_over_shear_modulus": 2.35, "young_moduli_along_x_y_z_GPa": [135, 135, 71.2], "linear_compressibilities_along_x_y_z_per_TPa": [3.02, 3.02, 6.62], "longitudinal_sound_speed_km_per_s": 4.37, "transverse_sound_speed_km_per_s": 2.28, "mean_sound_speed_km_per_s": 2.55, "debye_temperature_K": 286, "minimum_lattice_thermal_conductivity_W_per_m_K": 0.71}, "ground_state": {"method": "r²SCAN", "program": "dft", "energy_above_hull_meV_per_atom": 25, "magnetic_order": "none"}, "run_times": {"this_property": ["r²SCAN relaxation in a fixed cell for the elastic constants, 2 runs (8 atoms, 128 k-points): 20 s (5 steps) and 25 s (6 steps) on 16 vCPUs (AMD EPYC).", "r²SCAN relaxation in a fixed cell for the elastic constants, 3 runs (8 atoms, 128 k-points): from 30 s (4 steps) to 45 s (5 steps) on 4 vCPUs (AMD EPYC), summing to 1.8 min.", "Together these used 19 vCPU-minutes."]}}